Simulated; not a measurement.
{"formula": "TlAgMgSe2", "space_group": "Cmme", "property": "band gap", "method": {"name": "HSE06, without phonons or spin–orbit coupling, but for the values that name the coupling", "program": "dft", "known_error": "In our tests on 80 compounds of Cu or Ag, HSE06 missed the measured gap by 0.35 eV on average, and was usually too narrow."}, "notes": ["HSE06's band edges were sought on its k-mesh, at points where the ground state's bands lie at or near their edges, and where its own levels pointed to a narrower gap. So a place that symmetry doesn't fix is usually taken from those bands, and is only rough.", "The change that spin–orbit coupling makes to the gap is from HSE06 made self-consistent with it.", "Coordinates of k are in the reciprocal axes of the conventional cell."], "values": {"band_gap_eV": 1.84, "gap_type": "indirect", "valence_top_at": "Γ", "conduction_bottom_at": "near k = (0, 0.43, 0)", "least_direct_gap_eV": 1.98, "least_direct_gap_at": "near k = (0, 0.31, 0)", "band_gap_with_spin_orbit_eV": 1.72, "least_direct_gap_with_spin_orbit_eV": 1.87}, "structure": {"cell": {"a": 6.15, "b": 13.844, "c": 6.171}, "sites": [["Tl", "4g", 0, 0.25, 0.2345], ["Ag", "4c", 0, 0, 0], ["Mg", "4b", 0.25, 0, 0.5], ["Se", "8m", 0, 0.1199, 0.703]], "relaxed_in": "r²SCAN+rVV10", "starting_structure": "a calculated one from the Alexandria database"}, "ground_state": {"method": "r²SCAN+rVV10", "program": "dft", "energy_above_hull_meV_per_atom": 88, "band_gap_eV": 1.42, "band_gap_with_spin_orbit_eV": 1.3, "magnetic_order": "none"}, "notes_on_the_results": {"notes": ["At their nearest, the two edges' k-points lie 0.20 Å⁻¹ apart.", "The remaining notes are on the crystal's structure and ground state.", "The crystal's relaxation began in space group P2/c with 10 atoms in the primitive cell, and ended within 0.03 Å of the higher symmetry of space group Cmme."]}, "run_times": {"this_property": ["HSE06 single point with band energies, 2 runs (10 atoms): 26 s (20 k-points, bands at 2 k-points) and 41 s (60 k-points, bands at 6 k-points) on 16 vCPUs (Intel Xeon).", "HSE06+SOC single point with band energies (10 atoms, 20 k-points, bands at 2 k-points): 2.3 min on 16 vCPUs (Intel Xeon).", "Together these used 54 vCPU-minutes."]}}